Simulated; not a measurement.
{"formula": "Gd3PuB24", "space_group": "P4/mmm", "property": "electric field gradients and quadrupole couplings", "method": {"name": "r²SCAN", "program": "dft", "known_error": "In our tests on 74 crystals, none a known magnet or with a U, 83 quadrupole couplings lay typically 10% from the measured ones, but small ones can be far off, and in four salts with nearly degenerate d orbitals Fe's Mössbauer splittings were mostly 1.6 to 3 times too large."}, "notes": ["The gradients are for atoms at rest. Vzz is the tensor's principal value of largest size. A coupling is the size of eQVzz/h, for the isotope's tabulated quadrupole moment Q (Stone, IAEA, INDC(NDS)-0833, 2021). A site's number counts its element's sites in the structure's order.", "Spin–orbit coupling is left out, which can move the gradients at and beside Gd and Pu. In our tests it moved some heavy elements' by next to nothing, and Bi's in Bi₂Se₃ by over half.", "The gradients are those of the magnetic state, whose order, uneven filling of the orbitals or slight distortion can give a site a gradient or an asymmetry that the structure's symmetry forbids. Where it makes a site's atoms differ, the largest is given. An NQR line leaves out the hyperfine field of that order, which would split it.", "The remaining notes are on the crystal's structure and ground state.", "A partly filled 5f shell has several states in r²SCAN, and a calculation can end in one that is up to 0.1 eV per atom above the lowest, with another gap and another ranking of the magnetic orders. In our tests, r²SCAN's volumes for metals with moments on plutonium ran from 6% too small to 10% too large.", "The ground state's moments on plutonium are the spins alone, without the orbital moments that spin–orbit coupling brings. The real moments on plutonium, and their order, may be quite different, and in many such metals they vanish.", "DFT can miss strong correlation in the 5f bands of plutonium, so the real states at the Fermi level may be quite different.", "r²SCAN can give a metal moments that are too large, or that the real one lacks, and can choose the wrong order."], "structure": {"cell": {"a": 4.104, "c": 16.413}, "sites": [["Gd", "1a", 0, 0, 0], ["Gd", "2g", 0, 0, 0.252], ["Pu", "1b", 0, 0, 0.5], ["B", "2h", 0.5, 0.5, 0.0498], ["B", "2h", 0.5, 0.5, 0.1999], ["B", "2h", 0.5, 0.5, 0.2995], ["B", "2h", 0.5, 0.5, 0.4501], ["B", "8t", 0.1992, 0.5, 0.1249], ["B", "8t", 0.1992, 0.5, 0.3745]], "relaxed_in": "r²SCAN", "starting_structure": "a guess, made by putting other elements into another crystal's structure, and relaxing or resizing it with learned potentials"}, "values": {"sites": {"Gd1": {"Vzz_1e21_V_per_m2": null}, "Gd2": {"Vzz_1e21_V_per_m2": 0.37, "asymmetry": 0.12, "isotope": "155Gd", "quadrupole_coupling_size_MHz": 11.5, "highest_NQR_line_MHz": 5.75}, "Pu": {"Vzz_1e21_V_per_m2": null}, "B1": {"Vzz_1e21_V_per_m2": -1.18, "asymmetry": 0.02, "Vzz_axis": "along c (towards a neighbouring B)", "isotope": "11B", "quadrupole_coupling_size_MHz": 1.15, "highest_NQR_line_MHz": 0.577}, "B2": {"Vzz_1e21_V_per_m2": -1.18, "asymmetry": 0.02, "Vzz_axis": "along c (towards a neighbouring B)", "isotope": "11B", "quadrupole_coupling_size_MHz": 1.16, "highest_NQR_line_MHz": 0.578}, "B3": {"Vzz_1e21_V_per_m2": -1.14, "asymmetry": 0.04, "Vzz_axis": "along c (towards a neighbouring B)", "isotope": "11B", "quadrupole_coupling_size_MHz": 1.12, "highest_NQR_line_MHz": 0.56}, "B4": {"Vzz_1e21_V_per_m2": -1.17, "asymmetry": 0.0, "Vzz_axis": "along c (towards a neighbouring B)", "isotope": "11B", "quadrupole_coupling_size_MHz": 1.15, "highest_NQR_line_MHz": 0.574}, "B5": {"Vzz_1e21_V_per_m2": -1.17, "asymmetry": 0.02, "Vzz_axis": "at right angles to c (towards a neighbouring B)", "isotope": "11B", "quadrupole_coupling_size_MHz": 1.15, "highest_NQR_line_MHz": 0.574}, "B6": {"Vzz_1e21_V_per_m2": -1.15, "asymmetry": 0.0, "Vzz_axis": "at right angles to c (towards a neighbouring B)", "isotope": "11B", "quadrupole_coupling_size_MHz": 1.13, "highest_NQR_line_MHz": 0.566}}}, "ground_state": {"method": "r²SCAN", "program": "dft", "energy_above_hull_meV_per_atom": 1, "magnetic_order": "antiferromagnetic"}, "notes_on_the_results": {"notes": ["In 10²¹ V/m², Vzz comes out as +0.41 (asymmetry 0.69) at Gd1. That isn't given as a value, since it changes much with the k-points.", "In 10²¹ V/m², Vzz comes out as −3.5 (asymmetry 0.28) at Pu. That isn't given as a value, since the f shell may be partly filled, and this calculation can't be relied on for which of its orbitals are filled.", "By Löwdin's projections, B1's p orbital along the axis of Vzz holds 0.93 electrons, and the two across it 0.79 each on average; B2's p orbital along the axis of Vzz holds 0.93 electrons, and the two across it 0.79 each on average; B4's p orbital along the axis of Vzz holds 0.91 electrons, and the two across it 0.77 each on average. These counts move charge from anions to cations, so they compare only between sites with like neighbours, and to about 0.03 electron. In our tests an imbalance of under 0.2 electron followed the gradient poorly.", "The gradient at Gd2 is less sure than the known error says: in our tests on three metals, Gd's was 0.4 to 1.6 times the measured one.", "At Gd2, a coarser mesh of k-points may change the gradient by up to a quarter, or by 0.04 × 10²¹ V/m² where it is small.", "The remaining notes are on the crystal's structure and ground state.", "Spin–orbit coupling takes the ground state's density of states at the Fermi level from 0.17 to 0.21 per eV per atom."]}, "run_times": {"this_property": ["r²SCAN single point with electric field gradients, 2 runs (56 atoms, spin-polarised): 2.2 min (96 k-points) and 3.1 min (210 k-points) on 16 vCPUs (Intel Xeon).", "r²SCAN single point (56 atoms, 180 k-points, spin-polarised): 10 min on 16 vCPUs (Intel Xeon).", "Together these used 4.2 vCPU-hours."]}}